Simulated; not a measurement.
{"material": "P-62m Pd₂Si(11-21) on Fm-3m Rh(111)", "family": "joints between two conductors", "design": {"substrate": "Rh", "film": "Pd2Si", "fit": 1}, "method": "One abrupt interface between two stoichiometric slabs in vacuum, at 0 K, with the film strained to the substrate. Indices are on the axes of each space group's standard setting. Each crystal was relaxed beforehand in r²SCAN+rVV10 in VASP. The learned potential PET-MAD ranked its faces and endings, and with D3 chose the arrangement, and but for magnetic metals and some other magnets set the film's thinning and inner displacements and each slab's far face, which DFT holds as they are. r²SCAN+rVV10 in our DFT code (PAW, 480 eV, dipole correction) relaxed up to 6 Å on each side of the interface, and the same atoms of each slab alone, for up to three pairs of endings. The values are those of the pair with the highest work of separation less the cost of its two cuts, which is the potential's less what the bare slabs gain in DFT.", "check_against_measurements": {"summary": "The works were compared with published values for 30 pairs. The 6 pairs of solid elements, whose values rest on estimated surface energies, were 0.27 J/m² off (root mean square), but the 24 of a metal on a carbide, nitride or boride, mostly measured as liquid drops and then raised by 28% (the median by which the solid metals' calculated surface energies exceed their liquids' measured surface tensions), were 1.3 J/m² too high on average, and their differences hardly beat predicting none (1.15 against 1.26 J/m²). The work functions of 41 faces, nearly all of elements, were 0.31 eV off, and 0.11 eV too low on average. Works between other compounds, and the distance, are unchecked. About a fifth of the library was added after this comparison: most of its magnets, ordered alloys and semimetals, every crystal of over 24 atoms, and those with Pr, Nd or a noble gas.", "properties": {"work of separation": {"bar": "missed, with an error in a change of 1.18 J/m², against a bar of 0.45 and 1.44 for predicting no change", "least_change_taken_as_resolved": "1.45 J/m²"}, "contact potential": {"bar": "missed, with an error in a change of 0.41 eV, against a bar of 0.30 and 0.82 for predicting no change", "least_change_taken_as_resolved": "0.45 eV"}}}, "warnings": ["Nothing tests how far the two crystals would react in time, or whether this interface could be grown. Other faces, endings or oxygen contents can give very different values."], "substrate": {"formula": "Rh", "space_group": "Fm-3m", "lattice_lengths_A": [3.795, 3.795, 3.795], "face": "(111)", "cells_in_the_ending": 1, "outer_planes_before_relaxing": "Rh, Rh at 2.2 Å", "bare_work_function_eV": 5.22}, "film": {"formula": "Pd2Si", "space_group": "P-62m", "lattice_lengths_A": [6.466, 6.466, 3.492], "face": "(11-21)", "cells_in_the_ending": 1, "outer_planes_before_relaxing": "Pd₂Si₂, Pd₃ at 0.6 Å, PdSi at 1.2 Å, Pd₂Si₂ at 2.5 Å", "on_the_relaxed_bare_face": "each element's outermost atom lies at a depth of 0.0 Å for Si and 0.0 Å for Pd", "note": "The lattice lengths are the unstrained crystal's, and the bare levels the strained film's.", "bare_work_function_eV": 5.08}, "fit": "1 cell of Pd₂Si(11-21) on 8 of Rh(111), with [2-1-1-3] along [2-31], in 49.9 Å² and 93 atoms; the film is strained by −2.3% and −4.2% in the plane and +4.3% along its normal", "values": {"work_of_separation_J_per_m2": 4.17, "shortest_distance_across_A": 2.32, "contact_potential_eV": -0.14}, "standard_errors": {}, "definitions": {"work_of_separation_J_per_m2": "The energy to part the interface into two relaxed slabs, with the film still strained.", "shortest_distance_across_A": "The shortest distance between an atom of the substrate and one of the film.", "contact_potential_eV": "The film's work function less the substrate's, on the bare faces that join."}, "search": ["the learned potential PET-MAD, with D3's dispersion, relaxed 32 placings, and has a work of separation of 4.38 J/m² for this one", "Pd₂Si ends, before relaxing and in one cell of its face, in Pd₂Si₂, Pd₃ at 0.6 Å, PdSi at 1.2 Å, Pd₂Si₂ at 2.5 Å"], "other_endings": [], "bonding": "shortest distance across 2.32 Å (Si–Rh, the film's atom first); contacts within 1.17 times their covalent radii and 0.7 Å of both atoms' shortest: Si–Rh 18.0 per nm² at 2.32–2.65 Å, Pd–Rh 32.1 per nm² at 2.73–3.13 Å", "structure": {"cell_A": [[-1.342, 6.971, 0.0], [-6.708, -2.324, 0.0], [0.0, 0.0, 38.4]], "symbols": "Rh Rh Rh Rh Rh Rh Rh Rh Rh Rh Rh Rh Rh Rh Rh Rh Rh Rh Rh Rh Rh Rh Rh Rh Rh Rh Rh Rh Rh Rh Rh Rh Rh Rh Rh Rh Rh Rh Rh Rh Rh Rh Rh Rh Rh Rh Rh Rh Si Pd Pd Pd Pd Pd Pd Si Si Si Pd Pd Pd Pd Pd Pd Si Si Si Pd Pd Pd Pd Pd Pd Si Si Si Pd Pd Pd Pd Pd Pd Si Si Si Pd Pd Pd Pd Pd Pd Si Si", "substrate_atoms": 48, "positions_from_the_learned_potential_A": [[-4.02, 0.77, 7.37], [-5.37, 1.55, 9.51], [-5.36, 0.0, 11.67], [-4.01, 0.78, 13.86], [-5.36, 1.53, 16.0], [-5.38, 0.01, 18.23], [-5.36, 3.1, 7.37], [-6.71, 3.87, 9.51], [-6.7, 2.33, 11.67], [-5.36, 3.1, 13.87], [-6.72, 3.86, 16.03], [-6.66, 2.3, 18.24], [-1.34, 0.77, 7.37], [-2.68, 1.55, 9.51], [-2.68, 0.0, 11.67], [-1.34, 0.78, 13.87], [-2.67, 1.58, 16.03], [-2.7, 0.02, 18.2], [-2.68, 3.1, 7.37], [-4.02, 3.87, 9.51], [-4.02, 2.33, 11.67], [-2.68, 3.11, 13.88], [-4.02, 3.88, 16.08], [-4.03, 2.32, 18.19], [-4.02, 5.42, 7.37], [-4.02, -0.78, 9.51], [-5.36, 4.65, 11.67], [-4.02, 5.43, 13.88], [-4.02, -0.77, 16.05], [-5.38, 4.66, 18.2], [-5.36, -1.55, 7.37], [-6.71, -0.78, 9.51], [-6.7, -2.32, 11.67], [-5.35, -1.55, 13.86], [-6.68, -0.76, 16.0], [-6.7, -2.3, 18.2], [-6.71, 0.77, 7.37], [-1.34, 3.87, 9.51], [-1.34, 2.33, 11.67], [-6.71, 0.78, 13.86], [-1.34, 3.88, 16.1], [-1.29, 2.31, 18.23], [-1.34, 5.42, 7.37], [-2.68, 6.19, 9.51], [-2.68, 4.65, 11.67], [-1.35, 5.42, 13.88], [-2.68, 6.2, 16.08], [-2.68, 4.65, 18.47], [-3.96, 5.38, 30.91], [-1.96, 4.23, 31.03], [-6.35, 0.57, 30.46], [-3.52, 0.56, 30.57], [-6.27, 5.09, 30.57], [-4.29, 3.17, 29.89], [-0.87, -0.2, 29.89], [-6.82, 2.9, 29.94], [-1.89, 2.13, 29.95], [-4.94, -0.25, 28.74], [-4.26, 5.56, 28.44], [-1.89, 4.19, 28.12], [-5.82, 1.87, 27.97], [-0.51, 1.78, 27.97], [-6.72, 4.41, 27.79], [-3.15, 1.29, 27.79], [-2.45, 6.57, 27.29], [-4.23, 3.49, 27.29], [-7.02, 0.95, 26.12], [-4.92, -0.26, 26.17], [-3.96, 5.38, 25.64], [-1.18, 5.41, 25.58], [-2.6, 2.96, 25.58], [-0.64, 1.02, 25.18], [-5.23, 2.36, 25.17], [-3.19, 0.78, 24.92], [-6.31, 4.7, 24.91], [-2.54, 4.56, 23.72], [-7.17, 1.03, 23.65], [-4.8, -0.31, 23.25], [-2.05, -0.28, 23.13], [-4.82, 4.25, 23.12], [-2.87, 2.29, 22.76], [-7.44, 3.63, 22.74], [-5.31, 1.98, 22.52], [-0.33, 1.28, 22.53], [-4.49, 5.69, 20.14], [-2.71, 4.65, 21.25], [-6.97, 0.92, 20.78], [-4.13, 0.84, 20.68], [-5.48, -1.49, 20.69], [-5.2, 3.3, 20.54], [-1.44, 0.52, 20.55], [-7.63, 3.31, 20.08], [-2.65, 2.62, 20.08]], "relaxed_positions_A": [[-4.02, 0.77, 7.37], [-5.37, 1.55, 9.51], [-5.36, 0.0, 11.67], [-4.02, 0.78, 13.85], [-5.35, 1.53, 15.99], [-5.39, 0.02, 18.2], [-5.36, 3.1, 7.37], [-6.71, 3.87, 9.51], [-6.7, 2.33, 11.67], [-5.36, 3.11, 13.86], [-6.72, 3.86, 16.01], [-6.67, 2.3, 18.21], [-1.34, 0.77, 7.37], [-2.68, 1.55, 9.51], [-2.68, 0.0, 11.67], [-1.34, 0.78, 13.86], [-2.68, 1.58, 16.01], [-2.71, 0.02, 18.19], [-2.68, 3.1, 7.37], [-4.02, 3.87, 9.51], [-4.02, 2.33, 11.67], [-2.68, 3.12, 13.86], [-4.03, 3.89, 16.05], [-4.04, 2.34, 18.17], [-4.02, 5.42, 7.37], [-4.02, -0.78, 9.51], [-5.36, 4.65, 11.67], [-4.03, 5.43, 13.86], [-4.03, -0.76, 16.04], [-5.39, 4.67, 18.18], [-5.36, -1.55, 7.37], [-6.71, -0.78, 9.51], [-6.7, -2.32, 11.67], [-5.36, -1.55, 13.85], [-6.68, -0.77, 15.99], [-6.72, -2.31, 18.17], [-6.71, 0.77, 7.37], [-1.34, 3.87, 9.51], [-1.34, 2.33, 11.67], [-6.72, 0.79, 13.85], [-1.35, 3.88, 16.08], [-1.3, 2.31, 18.22], [-1.34, 5.42, 7.37], [-2.68, 6.19, 9.51], [-2.68, 4.65, 11.67], [-1.35, 5.42, 13.86], [-2.69, 6.2, 16.05], [-2.69, 4.65, 18.47], [-3.96, 5.39, 30.93], [-1.97, 4.24, 31.04], [-6.36, 0.58, 30.48], [-3.53, 0.57, 30.58], [-6.28, 5.1, 30.58], [-4.29, 3.18, 29.9], [-0.87, -0.19, 29.9], [-6.83, 2.91, 29.96], [-1.9, 2.14, 29.96], [-4.95, -0.24, 28.75], [-4.27, 5.57, 28.46], [-1.9, 4.2, 28.13], [-5.82, 1.88, 27.98], [-0.52, 1.78, 27.99], [-6.72, 4.42, 27.81], [-3.16, 1.29, 27.81], [-2.46, 6.57, 27.31], [-4.24, 3.5, 27.31], [-7.02, 0.96, 26.14], [-4.93, -0.25, 26.19], [-3.96, 5.39, 25.65], [-1.19, 5.42, 25.59], [-2.6, 2.97, 25.59], [-0.68, 1.03, 25.22], [-5.25, 2.4, 25.21], [-3.23, 0.81, 24.9], [-6.34, 4.72, 24.89], [-2.53, 4.56, 23.73], [-7.17, 1.03, 23.66], [-4.79, -0.32, 23.23], [-2.03, -0.28, 23.15], [-4.8, 4.24, 23.14], [-2.87, 2.27, 22.74], [-7.42, 3.65, 22.73], [-5.31, 1.97, 22.51], [-0.32, 1.29, 22.52], [-4.47, 5.68, 20.13], [-2.7, 4.65, 21.28], [-6.96, 0.92, 20.76], [-4.12, 0.84, 20.63], [-5.47, -1.49, 20.63], [-5.19, 3.3, 20.53], [-1.43, 0.52, 20.54], [-7.62, 3.3, 20.08], [-2.64, 2.63, 20.08]], "largest_force_eV_per_A": 0.013}, "run_times": ["structure search with the learned potential PET-MAD and D3 (93 atoms): 237 s on 16 vCPUs (AMD EPYC).", "r²SCAN+rVV10 relaxation of a slab in our DFT code, 3 runs (45 to 93 atoms): 46 to 135 s each on 16 vCPUs (AMD EPYC, Intel Xeon).", "r²SCAN+rVV10 single point of a slab in our DFT code, 3 runs (45 to 93 atoms): 70 to 404 s each on 16 vCPUs (AMD EPYC, Intel Xeon)."]}